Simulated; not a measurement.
{"film": "amorphous In–Ga–Zn oxide (In:Ga:Zn = 1:2:1)", "defect": "one added H", "method": "Plane-wave PAW DFT in VASP 6.6.1, with the potentials In_d, Ga_d_GW, Zn, O and H, at 450 eV, in a periodic amorphous cell of about 72 metal atoms, made self-consistent at the one k-point (¼, ¼, ¼). Each run begins with a rough one in PBEsol, which in a charged cell gives a BRMIX warning, as it starts from neutral atoms. Every run is a single point at a structure that r²SCAN relaxed in our DFT code, in a cell that a learned potential had quenched. A defect's structure is a minimum from a search about one site. It needn't be the lowest there, nor its charge the stable one. The cell has one defect for about 100 O, and a uniform background cancels any charge. Its O are matched to the perfect film's by the least movement, which also names any vacant site, and a distance from the defect is from the nearest of that site and its H. r²SCAN and LAK are meta-GGAs, and HSE06 is a screened hybrid. A quadrupole coupling, as NMR sees it, is C_Q = eQV_zz/h, where V_zz is the largest principal value in size of the electric field gradient at the nucleus, with the atoms at rest and no spin. η is that tensor's asymmetry, from 0 to 1, and near 1 the sign of C_Q means little. Q is 2.85783 for ²H, −25.58 for ¹⁷O, 772 for ¹¹⁵In, 107 for ⁷¹Ga and 122 for ⁶⁷Zn, in mb (Pyykkö, Mol. Phys. 116, 1328, 2018), the last good to 8%. The cores are frozen, so their polarisation is left out. The atoms described are any H, any hydroxyl's O, the nearest metal to any H on metal and, where electrons are trapped, the nearby metal or pair of metals whose spheres gain most s electrons in r²SCAN. Beside an H, those must also match the metals that hold the electrons in our DFT code. If that leaves no O or no metal, the most changed one is added, which is that within 4 Å whose 1s level the defect moves most, up or down. In, Ga and Zn count as bonded to O within 2.65, 2.35 and 2.5 Å, and to H within 2.45, 2.2 and 2.25, and H to O within 1.3. Sites with no such form, which can be most of them, give no value. Two sites that lead to one form count once, and a quantity is over those that have it in all its methods.", "film's_making": "The film is modelled by 8 cubic, periodic and stoichiometric cells of 171 atoms, with no surface and no hydrogen of their own. A learned potential cooled each from a melt, at 10 K/ps from 1,900 to 700 K, at no pressure. r²SCAN relaxed the cells to zero pressure, though a cube keeps a shear stress of about 1 GPa, and aged them: it put a vacancy (neutral, and +2) or a proton at each O, or a hydride beside each metal atom, relaxed, undid that and relaxed again, and kept any form that was over 0.04 eV lower with no O–O or metal–metal bond. A wider search can still find lower ones. A sputtered or ALD film isn't made so, and its structure may differ.", "known_errors": "Against PySCF's r²SCAN with all electrons in 11 small molecules, the gradients at In, Ga and Zn were on average 10 to 12% too small with the usual potentials, and 2 to 4% with semicore ones, which free the next s and p shells. With either they were about 4% too small at O, and 3% too large at H. In four cells of amorphous InGaZnO₄, semicore potentials raised In's by 10%, Ga's by 9% and Zn's by 4%. No value here is corrected for that. In five defects' cells with the usual potentials, a cutoff of 600 eV or four k-points moved an element's in r²SCAN by under 1% on average. No larger cell was tried, and no second code has repeated a film.", "lab_check": "Against seven measured couplings of Zn, Ga and O in crystalline oxides and hydroxides, r²SCAN's median miss was 20%, which misses our bar of 15%, LAK's 20% and HSE06's 18%. r²SCAN's were 20 to 26% too small at three Ga, 43% at the one Zn, and up to 17% too large at three O. With semicore potentials, which we tried afterwards, its median miss was 18%. We found none at In or H, or in a film.", "summary_of": "Quadrupole couplings", "density_g/cm³": 5.66, "cells": 8, "the size of ²H's C_Q at a hydroxyl's H at charge +1, in MHz": {"values": 32, "how_many_of_those_are_of_a_form_that": {"lies over another that a wider search found at its site": 2, "leaves a lasting rearrangement of the film": 7}, "mean": {"r²SCAN": 0.244, "LAK": 0.243, "HSE06": 0.245}, "standard_deviation": {"r²SCAN": 0.042, "LAK": 0.043, "HSE06": 0.042}, "least": {"r²SCAN": 0.159, "LAK": 0.155, "HSE06": 0.159}, "most": {"r²SCAN": 0.31, "LAK": 0.311, "HSE06": 0.311}, "mean_by_the_atom's_neighbours,_or_for_a_hydroxyl's_H_by_its_O's": {"Ga2 (8 values)": {"r²SCAN": 0.245, "LAK": 0.244, "HSE06": 0.246}, "GaZn (5 values)": {"r²SCAN": 0.241, "LAK": 0.239, "HSE06": 0.242}, "In2Zn (3 values)": {"r²SCAN": 0.265, "LAK": 0.264, "HSE06": 0.266}, "InGa (5 values)": {"r²SCAN": 0.203, "LAK": 0.201, "HSE06": 0.203}, "InGaZn (3 values)": {"r²SCAN": 0.217, "LAK": 0.215, "HSE06": 0.218}}}, "the size of ²H's C_Q at a hydroxyl's H at charge −1 (with two electrons trapped on metals), in MHz": {"values": 33, "how_many_of_those_are_of_a_form_that": {"is of a sort that in HSE06 is almost never as stable as charge +1, except in Ga-rich films with no In": 33, "leaves a lasting rearrangement of the film": 22, "lies over another that a wider search found at its site": 4, "is shallow in r²SCAN, and may ionise in a larger cell": 12}, "mean": {"r²SCAN": 0.252, "LAK": 0.251, "HSE06": 0.254}, "standard_deviation": {"r²SCAN": 0.046, "LAK": 0.047, "HSE06": 0.046}, "least": {"r²SCAN": 0.151, "LAK": 0.146, "HSE06": 0.151}, "most": {"r²SCAN": 0.302, "LAK": 0.303, "HSE06": 0.304}, "mean_by_the_atom's_neighbours,_or_for_a_hydroxyl's_H_by_its_O's": {"Ga2 (4 values)": {"r²SCAN": 0.277, "LAK": 0.277, "HSE06": 0.279}, "GaZn (5 values)": {"r²SCAN": 0.265, "LAK": 0.264, "HSE06": 0.266}, "In2Ga (5 values)": {"r²SCAN": 0.247, "LAK": 0.246, "HSE06": 0.249}, "InGa (5 values)": {"r²SCAN": 0.219, "LAK": 0.217, "HSE06": 0.22}}}, "the size of ²H's C_Q at an H on metal at charge −1, in MHz": {"values": 31, "how_many_of_those_are_of_a_form_that": {"leaves a lasting rearrangement of the film": 17, "is of a sort that usually isn't the lowest at this charge": 31}, "mean": {"r²SCAN": 0.066, "LAK": 0.068, "HSE06": 0.067}, "standard_deviation": {"r²SCAN": 0.016, "LAK": 0.016, "HSE06": 0.016}, "least": {"r²SCAN": 0.031, "LAK": 0.032, "HSE06": 0.032}, "most": {"r²SCAN": 0.102, "LAK": 0.105, "HSE06": 0.105}, "mean_by_the_atom's_neighbours,_or_for_a_hydroxyl's_H_by_its_O's": {"Ga (7 values)": {"r²SCAN": 0.075, "LAK": 0.078, "HSE06": 0.075}, "GaZn (11 values)": {"r²SCAN": 0.061, "LAK": 0.063, "HSE06": 0.063}, "In (3 values)": {"r²SCAN": 0.058, "LAK": 0.06, "HSE06": 0.059}, "InGa (3 values)": {"r²SCAN": 0.078, "LAK": 0.081, "HSE06": 0.08}, "InZn (4 values)": {"r²SCAN": 0.053, "LAK": 0.055, "HSE06": 0.055}}}, "the size of ¹¹⁵In's C_Q at a metal with a share of the trapped electrons at charge −1 (with two electrons trapped on metals), in MHz": {"values": 27, "how_many_of_those_are_of_a_form_that": {"is of a sort that in HSE06 is almost never as stable as charge +1, except in Ga-rich films with no In": 27, "leaves a lasting rearrangement of the film": 20, "lies over another that a wider search found at its site": 4, "is shallow in r²SCAN, and may ionise in a larger cell": 11}, "mean": {"r²SCAN": 339, "LAK": 347, "HSE06": 359}, "standard_deviation": {"r²SCAN": 78, "LAK": 78, "HSE06": 81}, "most": {"r²SCAN": 527, "LAK": 532, "HSE06": 549}, "mean_by_the_atom's_neighbours,_or_for_a_hydroxyl's_H_by_its_O's": {"3 O (9 values)": {"r²SCAN": 373, "LAK": 381, "HSE06": 393}, "4 O (13 values)": {"r²SCAN": 315, "LAK": 324, "HSE06": 335}, "5 O (4 values)": {"r²SCAN": 324, "LAK": 334, "HSE06": 346}}}, "the size of ¹¹⁵In's C_Q at the most changed metal within 4 Å at charge +1, in MHz": {"values": 10, "how_many_of_those_are_of_a_form_that": {"leaves a lasting rearrangement of the film": 3}, "mean": {"r²SCAN": 240, "LAK": 237, "HSE06": 253}, "standard_deviation": {"r²SCAN": 74, "LAK": 74, "HSE06": 79}, "least": {"r²SCAN": 147, "LAK": 147, "HSE06": 154}, "most": {"r²SCAN": 402, "LAK": 401, "HSE06": 424}, "mean_by_the_atom's_neighbours,_or_for_a_hydroxyl's_H_by_its_O's": {"5 O (4 values)": {"r²SCAN": 253, "LAK": 249, "HSE06": 268}, "6 O (5 values)": {"r²SCAN": 239, "LAK": 238, "HSE06": 252}}}, "the size of ¹¹⁵In's C_Q at the nearest metal to an H on metal at charge −1, in MHz": {"values": 4, "how_many_of_those_are_of_a_form_that": {"is of a sort that usually isn't the lowest at this charge": 4, "leaves a lasting rearrangement of the film": 1}, "mean": {"r²SCAN": 385, "LAK": 381, "HSE06": 404}, "standard_deviation": {"r²SCAN": 76, "LAK": 75, "HSE06": 81}, "least": {"r²SCAN": 323, "LAK": 318, "HSE06": 338}, "most": {"r²SCAN": 480, "LAK": 474, "HSE06": 505}}, "the size of ¹⁷O's C_Q at a hydroxyl's O at charge +1, in MHz": {"values": 32, "how_many_of_those_are_of_a_form_that": {"lies over another that a wider search found at its site": 2, "leaves a lasting rearrangement of the film": 7}, "mean": {"r²SCAN": 6.08, "LAK": 6.15, "HSE06": 6.16}, "standard_deviation": {"r²SCAN": 0.93, "LAK": 0.84, "HSE06": 0.96}, "least": {"r²SCAN": 4.49, "LAK": 4.68, "HSE06": 4.55}, "most": {"r²SCAN": 7.89, "LAK": 7.61, "HSE06": 8.08}, "mean_by_the_atom's_neighbours,_or_for_a_hydroxyl's_H_by_its_O's": {"Ga2 (8 values)": {"r²SCAN": 6.77, "LAK": 6.65, "HSE06": 6.89}, "GaZn (5 values)": {"r²SCAN": 5.9, "LAK": 6.0, "HSE06": 5.99}, "In2Zn (3 values)": {"r²SCAN": 5.95, "LAK": 6.3, "HSE06": 5.93}, "InGa (5 values)": {"r²SCAN": 5.81, "LAK": 5.71, "HSE06": 5.95}, "InGaZn (3 values)": {"r²SCAN": 5.26, "LAK": 5.51, "HSE06": 5.27}}}, "the size of ¹⁷O's C_Q at a hydroxyl's O at charge −1 (with two electrons trapped on metals), in MHz": {"values": 33, "how_many_of_those_are_of_a_form_that": {"is of a sort that in HSE06 is almost never as stable as charge +1, except in Ga-rich films with no In": 33, "leaves a lasting rearrangement of the film": 22, "lies over another that a wider search found at its site": 4, "is shallow in r²SCAN, and may ionise in a larger cell": 12}, "mean": {"r²SCAN": 5.86, "LAK": 5.99, "HSE06": 5.93}, "standard_deviation": {"r²SCAN": 1.07, "LAK": 1.06, "HSE06": 1.07}, "least": {"r²SCAN": 3.66, "LAK": 3.64, "HSE06": 3.84}, "most": {"r²SCAN": 8.15, "LAK": 7.87, "HSE06": 8.31}, "mean_by_the_atom's_neighbours,_or_for_a_hydroxyl's_H_by_its_O's": {"Ga2 (4 values)": {"r²SCAN": 7.15, "LAK": 7.06, "HSE06": 7.24}, "GaZn (5 values)": {"r²SCAN": 6.51, "LAK": 6.6, "HSE06": 6.57}, "In2Ga (5 values)": {"r²SCAN": 5.3, "LAK": 5.54, "HSE06": 5.33}, "InGa (5 values)": {"r²SCAN": 5.47, "LAK": 5.53, "HSE06": 5.62}}}, "the size of ¹⁷O's C_Q at the most changed O within 4 Å at charge −1, in MHz": {"values": 31, "how_many_of_those_are_of_a_form_that": {"leaves a lasting rearrangement of the film": 17, "is of a sort that usually isn't the lowest at this charge": 31}, "mean": {"r²SCAN": 4.05, "LAK": 3.81, "HSE06": 4.19}, "standard_deviation": {"r²SCAN": 1.13, "LAK": 1.05, "HSE06": 1.16}, "least": {"r²SCAN": 2.32, "LAK": 2.23, "HSE06": 2.33}, "most": {"r²SCAN": 6.59, "LAK": 6.14, "HSE06": 6.78}, "mean_by_the_atom's_neighbours,_or_for_a_hydroxyl's_H_by_its_O's": {"Ga2Zn (6 values)": {"r²SCAN": 4.94, "LAK": 4.64, "HSE06": 5.11}, "InGa2 (4 values)": {"r²SCAN": 4.23, "LAK": 3.97, "HSE06": 4.41}, "InGa2Zn (4 values)": {"r²SCAN": 2.87, "LAK": 2.74, "HSE06": 2.96}, "InGaZn (3 values)": {"r²SCAN": 4.9, "LAK": 4.57, "HSE06": 5.1}}}, "the size of ⁶⁷Zn's C_Q at a metal with a share of the trapped electrons at charge −1 (with two electrons trapped on metals), in MHz": {"values": 10, "how_many_of_those_are_of_a_form_that": {"is of a sort that in HSE06 is almost never as stable as charge +1, except in Ga-rich films with no In": 10, "leaves a lasting rearrangement of the film": 4, "is shallow in r²SCAN, and may ionise in a larger cell": 3}, "mean": {"r²SCAN": 23.2, "LAK": 23.8, "HSE06": 24.0}, "standard_deviation": {"r²SCAN": 7.4, "LAK": 7.8, "HSE06": 8.0}, "least": {"r²SCAN": 13.5, "LAK": 14.2, "HSE06": 14.2}, "most": {"r²SCAN": 35.2, "LAK": 36.0, "HSE06": 37.2}}, "the size of ⁶⁷Zn's C_Q at the most changed metal within 4 Å at charge +1, in MHz": {"values": 13, "how_many_of_those_are_of_a_form_that": {"lies over another that a wider search found at its site": 2, "leaves a lasting rearrangement of the film": 3}, "mean": {"r²SCAN": 26.7, "LAK": 27.1, "HSE06": 27.6}, "standard_deviation": {"r²SCAN": 10.0, "LAK": 10.1, "HSE06": 10.0}, "least": {"r²SCAN": 18.2, "LAK": 18.5, "HSE06": 19.1}, "most": {"r²SCAN": 54.0, "LAK": 54.9, "HSE06": 54.6}}, "the size of ⁶⁷Zn's C_Q at the nearest metal to an H on metal at charge −1, in MHz": {"values": 12, "how_many_of_those_are_of_a_form_that": {"is of a sort that usually isn't the lowest at this charge": 12, "leaves a lasting rearrangement of the film": 7}, "mean": {"r²SCAN": 22.8, "LAK": 23.3, "HSE06": 23.6}, "standard_deviation": {"r²SCAN": 7.5, "LAK": 7.5, "HSE06": 7.8}, "least": {"r²SCAN": 11.0, "LAK": 11.3, "HSE06": 11.5}, "most": {"r²SCAN": 36.1, "LAK": 36.8, "HSE06": 37.0}, "mean_by_the_atom's_neighbours,_or_for_a_hydroxyl's_H_by_its_O's": {"3 O and 1 H (9 values)": {"r²SCAN": 23.5, "LAK": 23.9, "HSE06": 24.2}, "4 O and 1 H (3 values)": {"r²SCAN": 20.9, "LAK": 21.4, "HSE06": 21.8}}}, "the size of ⁷¹Ga's C_Q at a metal with a share of the trapped electrons at charge −1 (with two electrons trapped on metals), in MHz": {"values": 17, "how_many_of_those_are_of_a_form_that": {"is of a sort that in HSE06 is almost never as stable as charge +1, except in Ga-rich films with no In": 17, "leaves a lasting rearrangement of the film": 13, "lies over another that a wider search found at its site": 2, "is shallow in r²SCAN, and may ionise in a larger cell": 2}, "mean": {"r²SCAN": 20.6, "LAK": 21.8, "HSE06": 21.6}, "standard_deviation": {"r²SCAN": 6.3, "LAK": 6.6, "HSE06": 6.6}, "least": {"r²SCAN": 8.0, "LAK": 8.6, "HSE06": 8.4}, "most": {"r²SCAN": 27.4, "LAK": 29.1, "HSE06": 29.1}}, "the size of ⁷¹Ga's C_Q at the most changed metal within 4 Å at charge +1, in MHz": {"values": 9, "how_many_of_those_are_of_a_form_that": {"leaves a lasting rearrangement of the film": 1}, "mean": {"r²SCAN": 18.2, "LAK": 18.3, "HSE06": 18.8}, "standard_deviation": {"r²SCAN": 3.7, "LAK": 3.6, "HSE06": 3.8}, "least": {"r²SCAN": 11.7, "LAK": 11.9, "HSE06": 12.2}, "most": {"r²SCAN": 22.9, "LAK": 22.8, "HSE06": 23.6}, "mean_by_the_atom's_neighbours,_or_for_a_hydroxyl's_H_by_its_O's": {"4 O (5 values)": {"r²SCAN": 19.6, "LAK": 19.7, "HSE06": 20.3}, "5 O (4 values)": {"r²SCAN": 16.3, "LAK": 16.5, "HSE06": 16.9}}}, "the size of ⁷¹Ga's C_Q at the nearest metal to an H on metal at charge −1, in MHz": {"values": 15, "how_many_of_those_are_of_a_form_that": {"leaves a lasting rearrangement of the film": 9, "is of a sort that usually isn't the lowest at this charge": 15}, "mean": {"r²SCAN": 21.9, "LAK": 22.0, "HSE06": 22.5}, "standard_deviation": {"r²SCAN": 8.8, "LAK": 8.7, "HSE06": 9.0}, "least": {"r²SCAN": 3.7, "LAK": 3.8, "HSE06": 4.1}, "most": {"r²SCAN": 34.2, "LAK": 34.4, "HSE06": 35.0}, "mean_by_the_atom's_neighbours,_or_for_a_hydroxyl's_H_by_its_O's": {"3 O and 1 H (7 values)": {"r²SCAN": 21.2, "LAK": 21.3, "HSE06": 21.8}, "4 O and 1 H (8 values)": {"r²SCAN": 22.4, "LAK": 22.6, "HSE06": 23.0}}}}